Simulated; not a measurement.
{"formula": "BaY2Si2O7F2", "space_group": "P-1", "property": "point defect", "of": {"defect": "Gd on Y's site", "site": ["Y", "2i", 0.3166, 0.1948, 0.9559]}, "method": {"name": "HSE06 supercell at one k-point, with the atoms held where r²SCAN left them after a search in PBEsol, and corrected for its size, with the 4f electrons of Gd held in the core, as many as Gd³⁺ has", "program": "VASP 6.6.1, with our DFT code for the band gap and the permittivities, and pydefect 0.10.1 for the correction", "known_error": "This sort of defect wasn't checked systematically, but donors' levels deeper than 0.1 eV were 0.3 eV from measured ones on average, and anion vacancies' 0.5 eV; any level at which the 4f shell of Gd gains or loses an electron is missing, and so is any charge that needs one."}, "notes": ["An electron that might trap itself beside it wasn't sought.", "The remaining notes are on the crystal's structure and ground state.", "The gap in r²SCAN is typically 20 to 30% too narrow, by our tests."], "caution": "Some of these results are doubtful; see the notes after them.", "structure": {"cell": {"a": 5.168, "b": 6.842, "c": 11.744, "alpha": 92.96, "beta": 102.14, "gamma": 111.48}, "sites": [["Ba", "2i", 0.094, 0.3803, 0.2497], ["Y", "2i", 0.1729, 0.2017, 0.624], ["Y", "2i", 0.3166, 0.1948, 0.9559], ["Si", "2i", 0.2722, 0.9321, 0.218], ["Si", "2i", 0.372, 0.7516, 0.5656], ["O", "2i", 0.0215, 0.2737, 0.7909], ["O", "2i", 0.1272, 0.8534, 0.5558], ["O", "2i", 0.1722, 0.0587, 0.1168], ["O", "2i", 0.2942, 0.554, 0.6399], ["O", "2i", 0.3171, 0.0689, 0.3476], ["O", "2i", 0.4253, 0.7027, 0.4395], ["O", "2i", 0.448, 0.1183, 0.7846], ["F", "2i", 0.2862, 0.8261, 0.9457], ["F", "2i", 0.346, 0.4817, 0.0705]], "relaxed_in": "r²SCAN", "starting_structure": "a measured one from the Crystallography Open Database"}, "values": {"stable_charges": null, "transition_levels": null}, "ground_state": {"method": "r²SCAN", "program": "our DFT code", "energy_above_hull_meV_per_atom": 0, "magnetic_order": "none"}, "notes_on_the_results": {"notes": ["Charges from +2 to −2 were calculated, in a supercell of 84 atoms whose images lie 10.0 Å apart. There, at one mean-value k-point, away from Γ, VASP relaxed 16 defect structures with PBEsol, and then, with r²SCAN, the best at each charge that the defect held. A relaxation stops, often at its first step in the second functional, once it is predicted to gain under 4 meV more in the first or 8 meV in the second, and that gain is counted. One that runs out of steps may have up to 50 meV left. The size correction (after Kumagai and Oba) uses a static permittivity of 9.1 to 10.8 by axis. Of two sites it is on the one that is lowest at a charge of 0, by 0.07 eV in PBEsol. Its other charges were started only there, and on another site its levels may differ.", "VASP then ran HSE06 on two of the defect's structures and on the perfect cell, with the atoms held. Those are the states that were stable in r²SCAN or might become so, and the hybrid hasn't tested any other charge. The valence-band top is the perfect cell's highest level, moved by r²SCAN's step from its k-point to the true top, and the gap of 6.9 eV is HSE06's by our DFT code.", "Its levels in HSE06 aren't settled, since the study in r²SCAN, with self-interaction taken out, traps a hole on it, and the hybrid binds it less than that study does, and by under 0.6 eV if at all, on a structure from that study.", "Counting from the valence-band top, the study from r²SCAN's energies, in the same gap, has (+1/0) at 0.97 eV. That study's energy at a charge of +1 isn't plain r²SCAN's, whose self-interaction tends to spread a carrier. The trapped hole's energy is taken from its orbital, as calculated in the same structure without that carrier. Not all of that study's levels are settled.", "These further numbers aren't settled. By HSE06's own states, at +1 and 0, (+1/0) lies 0.34 eV above the valence-band top."]}, "run_times": {"this_property": ["Our DFT code, r²SCAN single point (28 atoms, 30 k-points): 21 s on 4 vCPUs (Intel Xeon Platinum 8488C).", "Our DFT code, HSE06 single point with band energies (28 atoms, 18 k-points, bands at 1 k-point): 2.9 min on 16 vCPUs (AMD EPYC).", "Our DFT code, r²SCAN single point with band energies (28 atoms, 72 k-points, bands at 4 k-points): 14 s on 16 vCPUs (AMD EPYC).", "Our DFT code, r²SCAN DFPT Γ-point phonons, permittivity and Born charges with their ground state (28 atoms, 30 k-points, further k-points of its own for the field's response): 90 s on 16 vCPUs (AMD EPYC).", "pydefect, finite-size charge corrections, 19 runs: 2 to 4 s each on 4 vCPUs, summing to 46 s.", "Its runs, timed or not, include those on the perfect crystal, and the semilocal search for the defect's structures."]}}